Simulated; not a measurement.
{"formula": "CuMg14NiO16", "space_group": "P4/mmm", "property": "effective masses", "method": {"name": "r²SCAN+U without spin–orbit coupling or phonons, as the bare bands' conductivity masses, averaged over each edge's carriers at 300 K", "program": "The DFT code and BoltzTraP2 26.3.1"}, "notes": ["A carrier's mass is the harmonic mean over directions.", "The distance to the next band is the least at one k-point, among the states within 0.1 eV of the edge.", "The masses are averaged over magnetic domains.", "The moments are held in their order, which a real crystal may have lost at 300 K. Another order, even of nearly the same energy, can halve or double a heavy mass.", "The calculated cell is nearly 32 copies of a smaller one. That folds the bands, so the next band can be the same one, brought from another wavevector.", "These masses can depend strongly on the U, and with the same U two codes differed by a quarter in one of our tests. Real carriers in such a crystal may hop as small polarons, which are left out.", "The remaining notes are on the crystal's structure and ground state.", "r²SCAN binds monovalent Cu in oxides too weakly against divalent Cu and the metal, by about 0.1 eV for each Cu atom in our test against measurement. So it makes Cu₂O unstable against CuO and Cu, though the real one is stable.", "r²SCAN+U can choose the wrong magnetic order, or give one to a crystal that really has none."], "caution": "Some of these results are doubtful; see the notes after them.", "values": {"electron_mass_mₑ": 4.1, "electron_masses_by_direction_mₑ": {"in the ab plane": 36, "along c": 1.5}, "electron_density_of_states_mass_mₑ": 4.9, "effective_density_of_conduction_states_at_300_K_per_cm3": 2.7e+20, "distance_to_the_next_conduction_band_of_its_spin_eV": 2.38, "hole_mass_mₑ": 5.6, "hole_masses_by_direction_mₑ": {"in the ab plane": 29, "along c": 2.1}, "hole_density_of_states_mass_mₑ": 6.0, "effective_density_of_valence_states_at_300_K_per_cm3": 3.7e+20, "distance_to_the_next_valence_band_of_its_spin_eV": 0.61}, "structure": {"cell": {"a": 8.416, "c": 4.196}, "sites": [["Cu", "1a", 0, 0, 0], ["Mg", "2f", 0, 0.5, 0], ["Mg", "4j", 0.25, 0.25, 0], ["Mg", "4m", 0.2496, 0, 0.5], ["Mg", "4o", 0.251, 0.5, 0.5], ["Ni", "1c", 0.5, 0.5, 0], ["O", "1b", 0, 0, 0.5], ["O", "1d", 0.5, 0.5, 0.5], ["O", "2e", 0, 0.5, 0.5], ["O", "4k", 0.2498, 0.2498, 0.5], ["O", "4l", 0.2527, 0, 0], ["O", "4n", 0.2491, 0.5, 0]], "relaxed_in": "r²SCAN+U (U = 2.4 eV on Ni)", "starting_structure": "a calculated one from the Materials Project"}, "ground_state": {"method": "r²SCAN+U", "program": "dft", "energy_above_hull_meV_per_atom": 17, "magnetic_order": "antiferromagnetic"}, "notes_on_the_results": {"notes": ["The gap of these bands, 0.50 eV, is well under HSE06's, 3.02, but HSE06 can overstate the gaps of such compounds, so either may be the nearer.", "The real crystal may be a metal, without these band edges.", "The remaining notes are on the crystal's structure and ground state.", "A distortion to a lower symmetry strains the crystal by up to 0.8% and shifts atoms by up to 0.07 Å, which is averaged out in the structure that is given.", "The crystal has moments on Cu, which has no U, and in our tests on such compounds the gap in r²SCAN+U was typically a third of HSE06's."], "on_the_method": {"known_error": "We have no test on magnets or on bands as narrow as its electrons' and holes', whose masses depend strongly on the functional and the U, and whose real carriers often hop as small polarons."}}, "run_times": {"this_property": ["r²SCAN+U single point with band energies, 7 runs (64 atoms, 96 k-points, spin-polarised): from 56 s (bands at 26 k-points) to 3.7 min (bands at 181 k-points) on 16 vCPUs (AMD EPYC), summing to 21 min.", "BoltzTraP2, band interpolation and Boltzmann transport (64 atoms, 4 bands, 329 irreducible k-points): 4 s on 4 vCPUs (AMD EPYC).", "Together these used 5.5 vCPU-hours."]}}